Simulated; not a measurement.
{"film": "amorphous HfAl₂O₅", "guest": "Ru", "charge": "0", "method": "Plane-wave PAW DFT in our DFT code, at Γ, in fixed periodic cells with one added atom of the guest. Many starts were proposed by a learned potential, and r²SCAN found every structure here, with a cutoff of 330 eV, coarse grids and a held total spin. Energies are single points at those structures, with a free spin and the program's search for lower electronic states, in r²SCAN, r²SCAN+rVV10 and PBEsol at 570 eV, and in HSE06 and DD-PBE0 at 510 eV. (The cutoffs are smooth, and the program's warnings quote their upper ends, 10% higher.) Another method may prefer another site, spin or path than r²SCAN's. DD-PBE0 is PBE0 with 1/ε∞ of exact exchange, here 0.3. A full shell with a wide gap was tested for a magnetic state only in r²SCAN. There is no spin–orbit coupling, and no thermal or zero-point term. A cell's highest filled and lowest empty Kohn–Sham levels are given where they lie at the guest, shifted for its images, which can put them outside the gap.", "cells": "The film is modelled by 6 periodic cells, with no surface, which were chosen from 8 for a low energy and a wide gap. First the learned potential PET-MAD-S 1.6 quenched them from the melt at a median rate of about 70 K/ps, with springs to keep hot anions from pairing. r²SCAN, in an earlier build of our DFT code, then aged each by keeping whichever of over 100 local disturbances lowered it, and r²SCAN+rVV10 relaxed it to zero stress. This record uses 2 of them.", "check_against_measurements": "This film and charge haven't been checked. In the method's main check, which it missed, singly charged ions' barriers in SiO₂ and As₂Se₃ were about a quarter too low. Six looser comparisons were from 56% too low to 31% too high, and four disputed or doubtful measurements were missed by factors of 2 to 9.", "known_errors": "Cells' barriers scatter by a median 21% of their mean. A missed chain leaves a barrier too high, and a missed site too low. Searched twice as hard from another seed, 11 barriers under 2.8 eV moved by a mean of 7% (37% at worst). Higher ones are usually too high: 11 moved by a mean of 12% (39% at worst), mostly downwards. The RPA, at r²SCAN's structures, differed from 113 full shells' barriers by a mean of 4%, and VASP's r²SCAN from 14 barriers by 1%. In cells four times as large, 9 barriers at charge +1 moved by a mean of 1.4%, and 3 other saddles weren't found again. Real films have rarer and deeper traps, and other defects, than a few small cells do.", "film_alone": {"atoms_in_a_cell": {"Al": 28, "Hf": 14, "O": 70}, "density_g_per_cm3": 5.83, "r²SCAN_permittivity_at_Γ_as_a_median_of_three_cells": {"static": 13.56, "optical": 3.38}, "gap_at_Γ_eV": {"r²SCAN": 4.77, "r²SCAN+rVV10": 4.72, "PBEsol": 4.12, "HSE06": 5.89, "DD-PBE0": 7.15}}, "definitions": "A cell's barrier is the highest top on the lowest chain of hops found that takes the guest from its lowest site to a site at least 10 Å away, and counts from the lowest site. The search, in r²SCAN, pulled the guest from the low sites in many directions, ran elastic bands between some of them, converged the saddles that mattered, and relaxed to both sides of each. The other methods were run only at the first site and r²SCAN's one or two highest tops, so they can miss their own highest. It's that atom's own barrier, with no field and no other defect. The charge is the whole cell's, and the barrier has no correction for its images. The film's strain energy is that of its atoms as they stand, with the guest taken away, over the untouched film. Its lasting change compares the last site with the first, each emptied and relaxed. Two of the film's atoms count as bonded up to 0.33 Å over their covalent radii's sum, unless both are Si, Ge, B or P and they share two or more N, O or C neighbours. A bond is listed as broken or made only if their distance also changes by over 0.5 Å, and a metal's contacts with metals, Si or Ge aren't listed.", "this_charge's_mean_energy_over_the_stablest_at_mid-gap_eV": {"r²SCAN": 0.18, "HSE06": 0.85}, "methods_spread_percent_of_r²SCAN's": 7, "methods_agree_on_the_cells'_order": true, "rates": {"about": "log₁₀ of the rate a second of such a move, from each method's mean barrier, with an assumed prefactor of 10¹³ a second, no field, and the film and the charge unchanged. An error of 0.2 eV is 1.5 powers of ten at 400 °C.", "100 °C": {"r²SCAN": -41.4, "r²SCAN+rVV10": -42.0, "PBEsol": -43.5, "HSE06": -39.9, "DD-PBE0": -39.5, "r²SCAN's_slowest_and_fastest_cells": [-54.3, -28.4]}, "400 °C": {"r²SCAN": -17.2, "r²SCAN+rVV10": -17.5, "PBEsol": -18.3, "HSE06": -16.3, "DD-PBE0": -16.1, "r²SCAN's_slowest_and_fastest_cells": [-24.3, -10.0]}}, "by_cell": {"cell 1": {"search": "11 paths that a learned potential proposed, 479 pulls and 14 bands met 251 sites and 63 converged saddles, in 18,198 force calls, of which the last 4,419 gained little or nothing.", "barrier_eV": {"r²SCAN": 3.07, "r²SCAN+rVV10": 3.07, "PBEsol": 3.22, "HSE06": 2.99, "DD-PBE0": 2.96}, "r²SCAN": {"lowest_site": {"film's_bonds_changed": {"broken": {"Al–O": 12, "Hf–O": 3}, "made": {"Al–O": 7, "Hf–O": 4}}, "neighbours_Å": "O 1.95, O 2.11, O 2.29, Hf 2.50, O 2.55", "guest's_Bader_charge_e": 0.17, "cell's_moment_μB": 0, "highest_filled_level": {"over_the_film's_valence_edge_eV": 2.32, "share_on_the_guest": 0.73}, "lowest_empty_level": {"over_the_film's_valence_edge_eV": 4.59, "share_on_the_guest": 0.46}, "film's_strain_energy_eV": 2.22}, "highest_top": {"distance_from_the_lowest_site_Å": 6.4, "film's_bonds_changed_since_then": {"broken": {"Al–O": 6, "Hf–O": 2}, "made": {"Al–O": 3, "Hf–O": 2}}, "neighbours_Å": "O 2.06, O 2.15, O 2.41, Al 2.44, Hf 2.56, O 2.56, Al 2.57", "guest's_Bader_charge_e": 0.08, "cell's_moment_μB": 0.0, "highest_filled_level": {"over_the_film's_valence_edge_eV": 2.66, "share_on_the_guest": 0.65}, "lowest_empty_level": {"over_the_film's_valence_edge_eV": 4.21, "share_on_the_guest": 0.67}, "film's_strain_energy_eV": 0.83}, "hops": [{"top_eV": 2.92, "neighbours_at_the_top_Å": "O 1.94, O 2.08, O 2.30, O 2.37, Hf 2.57, Al 2.62", "next_site_eV": 0.03, "guest_moves_Å": 1.4, "film's_largest_move_Å": 1.7}, {"top_eV": 2.39, "top_is": "the highest point of a pull or a band, as no saddle converged", "next_site_eV": 1.58, "guest_moves_Å": 3.0, "film's_largest_move_Å": 0.6, "lesser_sites_passed": 1}, {"top_eV": 3.07, "neighbours_at_the_top_Å": "O 2.06, O 2.15, O 2.41, Al 2.44, Hf 2.56, O 2.56, Al 2.57", "next_site_eV": 1.18, "guest_moves_Å": 5.1, "film's_largest_move_Å": 1.3, "lesser_sites_passed": 10}, {"top_eV": 2.45, "top_is": "the highest point of a pull or a band, as no saddle converged", "neighbours_at_the_top_Å": "O 1.99, O 2.13, O 2.21, O 2.31, Al 2.38, Hf 2.72, Al 3.03", "next_site_eV": 1.68, "guest_moves_Å": 1.3, "film's_largest_move_Å": 0.7, "lesser_sites_passed": 1}, {"top_eV": 2.93, "neighbours_at_the_top_Å": "O 2.03, O 2.08, O 2.25, Al 2.40, O 2.54, Hf 2.58, O 2.61, Hf 2.77", "next_site_eV": 1.9, "neighbours_there_Å": "O 2.09, O 2.11, O 2.15, O 2.20, Hf 2.46, Hf 2.97", "guest_moves_Å": 1.9, "film's_largest_move_Å": 1.1, "lesser_sites_passed": 1}, {"top_eV": 3.04, "next_site_eV": 2.71, "neighbours_there_Å": "O 2.04, O 2.05, O 2.20, O 2.20, O 2.64, Hf 2.65, Hf 2.65", "guest_moves_Å": 2.3, "film's_largest_move_Å": 0.5, "lesser_sites_passed": 4}], "film's_bonds_changed_at_the_end": {"broken": {"Al–O": 5, "Hf–O": 2}, "made": {"Al–O": 3, "Hf–O": 1}}, "lasting_change_in_the_film_eV": 1.02}}}, "doubts": ["Some of these results are doubtful; see the notes after them."], "notes_on_the_results": {"doubts": ["In cell 1 the single points put the barrier far from the search's own, so an electronic state probably differs.", "In cell 1 the guest leaves the film damaged, so a lower way probably exists, which may be a collective one.", "In cell 2 the guest leaves the film damaged, so a lower way probably exists, which may be a collective one."]}, "run_times": ["further relaxations at one charge, in r²SCAN at the searches' cutoff, in our DFT code, 2 runs (113 atoms): 1,718 to 2,106 s each on 16 vCPUs (Intel Xeon).", "a stretch of the search for hops, in r²SCAN at the searches' cutoff, in our DFT code, 8 runs (113 atoms): 4 to 8,767 s each on 16 vCPUs (AMD EPYC, Intel Xeon).", "searches for saddles and their ends with a learned potential, and not DFT, 6 runs (113 atoms): 301 to 705 s each on one shared H100.", "saddles from proposed paths, in r²SCAN at the searches' cutoff, in our DFT code, 2 runs (113 atoms): 5,493 to 6,012 s each on 16 vCPUs (AMD EPYC 9755, Intel Xeon).", "a stretch of the search for hops, in r²SCAN at the searches' cutoff, in our DFT code, 3 runs (113 atoms): 387 to 794 s each on one H100.", "bands that could complete a lower chain, in r²SCAN at the searches' cutoff, in our DFT code, 2 runs (113 atoms): 52 to 60 s each on one H100.", "single points in r²SCAN, with the search for lower states, in our DFT code, 9 runs (112 to 113 atoms): 138 to 3,220 s each on 8 vCPUs (AMD EPYC, AMD EPYC 9755, Intel Xeon).", "single points in r²SCAN, then r²SCAN+rVV10, then PBEsol, with the search for lower states, in our DFT code, 5 runs (113 atoms): 237 to 3,891 s each on 8 vCPUs (AMD EPYC, AMD EPYC 9755, Intel Xeon).", "single points in HSE06, then DD-PBE0, with the search for lower states, in our DFT code, 5 runs (113 atoms): 39 to 100 s each on one H100.", "relaxations of the film with the guest taken out, in r²SCAN at the searches' cutoff, in our DFT code, 3 runs (112 atoms): 144 to 409 s each on 4 vCPUs (AMD EPYC, AMD EPYC 9755).", "saddles from proposed paths, in r²SCAN at the searches' cutoff, in our DFT code (113 atoms): 302 s on one H100."]}